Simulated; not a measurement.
{"formula": "CaN2F2", "space_group": "C2/m", "property": "Bader charges", "method": {"name": "r²SCAN+rVV10, with Bader's analysis of the density", "program": "our DFT code", "known_error": "In our tests on over 100 crystals, our DFT code's and VASP's mean charges of an element differed by 0.01 e in the median, and by about 0.3 e at most, in perchlorates, where our DFT code's match a calculation with all the electrons."}, "notes": ["A Bader charge is not an oxidation state: in a salt it's usually smaller, and in an alloy it also counts how the atoms share the space.", "Our own script averages the atoms' charges, and gives any maximum of the density on a bond between two like atoms of a non-metal or metalloid to those atoms.", "The remaining notes are on the crystal's structure and ground state.", "The gap in r²SCAN+rVV10 is typically 20 to 30% too narrow, by our tests."], "structure": {"cell": {"a": 6.192, "b": 3.591, "c": 7.591, "beta": 99.43}, "sites": [["Ca", "2a", 0, 0, 0], ["N", "4i", 0.4417, 0, 0.4375], ["F", "4i", 0.3088, 0, 0.8754]], "relaxed_in": "r²SCAN+rVV10", "starting_structure": "a calculated one from the Alexandria database"}, "values": {"mean_charges_e": {"Ca": 1.68, "N": 0.0, "F": -0.84}, "mean_basin_volumes_Å3": {"Ca": 12.4, "N": 18.1, "F": 16.9}}, "ground_state": {"method": "r²SCAN+rVV10", "program": "our DFT code", "energy_above_hull_meV_per_atom": 123, "magnetic_order": "none"}, "run_times": {"this_property": ["Our DFT code, r²SCAN+rVV10 single point with Bader charges (5 atoms, 484 k-points): 11 s on 4 vCPUs (AMD EPYC)."]}}